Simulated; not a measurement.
{"formula": "Ba3SnCl8", "space_group": "I4/mmm", "property": "refractive index and optical absorption", "method": {"name": "r²SCAN+rVV10 by independent particles, moved to HSE06's gap, without excitons, local fields, phonons or spin–orbit coupling", "program": "dft", "known_error": "In our tests on 54 crystals with direct gaps over 1.2 eV, it missed the refractive index measured below the gap by 3% on average, while Abbe numbers were about a quarter too high, and absorption near the edge was often only half the measured."}, "notes": ["The onsets rest on HSE06's gap, which is too narrow in such halides, and leave out excitons, which lower a real edge and so take back part of that error. In our tests on five, that gap lay from 1.5 eV under the measured edge of absorption to 0.3 above it.", "Coordinates of k are in the reciprocal axes of the conventional cell.", "The remaining notes are on the crystal's structure and ground state.", "The gap of a halide in r²SCAN+rVV10 is typically 25 to 35% too narrow, by our tests.", "With spin–orbit coupling a gap in r²SCAN+rVV10 is usually too narrow, so it needn't be nearer the real one than the gap without."], "caution": "Some of these results are doubtful; see the notes after them.", "values": {"refractive_index_at_long_wavelengths": 1.84, "electronic_permittivity": 3.37, "refractive_index_at_589_nm": 1.88, "birefringence_at_long_wavelengths": 0.0, "birefringence_at_589_nm": 0.001, "abbe_number": 27, "onset_of_direct_absorption_at_1_per_μm_eV": 5.04, "onset_above_band_gap_eV": 0.28, "onset_of_direct_absorption_at_10_per_μm_eV": 5.05, "direct_absorption_at_589_nm_per_μm": 0, "efficiency_of_an_ideal_solar_cell_0.5_μm_thick_by_direct_absorption_percent": 0.0}, "structure": {"cell": {"a": 7.185, "c": 14.352}, "sites": [["Ba", "2a", 0, 0, 0], ["Ba", "4d", 0, 0.5, 0.25], ["Sn", "2b", 0, 0, 0.5], ["Cl", "16m", 0.2426, 0.2426, 0.3784]], "relaxed_in": "r²SCAN+rVV10", "starting_structure": "a calculated one, made by putting other elements into a structure from the Materials Project or the Crystallography Open Database and relaxing it with the learned potential PET-OMat"}, "ground_state": {"method": "r²SCAN+rVV10", "program": "dft", "energy_above_hull_meV_per_atom": 38, "magnetic_order": "none"}, "notes_on_the_results": {"notes": ["Every transition is moved up by 0.67 eV, which makes the least direct gap 5.04 eV, as in HSE06. The band gap in HSE06 is 4.76 eV, and without phonons nothing is absorbed between the two.", "The transition across r²SCAN+rVV10's least direct gap, at the zone-boundary point k = (0.5, 0, 0.5), is allowed: its Kane energy 2|p|²/m is 2.16 eV, as a mean over polarisations (3.2 across c and 0.04 along c).", "Some polarisation reaches 1 per μm at 5.04 eV, and at 5.33 eV all of them do, a spread of 0.29 eV. By axis, it is first reached at 5.04 eV across c and 5.33 eV along c.", "Up to 12 eV, the mean ε₂, smoothed by 0.1 eV, has peaks of 4.9 at 5.5 eV, 3.4 at 7.4 eV and 5.3 at 9.1 eV.", "Spin–orbit coupling, which is left out, narrows the least direct gap by 0.12 eV, and may move the onsets by as much."]}, "run_times": {"this_property": ["HSE06 single point with band energies (12 atoms, 16 k-points, bands at 3 k-points): 13 s on 16 vCPUs (Intel Xeon).", "r²SCAN+rVV10 single point with independent-particle optics (12 atoms, 75 k-points, 130 bands, k·p interpolation between the k-points): 91 s on 4 vCPUs (Intel Xeon).", "r²SCAN+rVV10 single point with independent-particle optics (12 atoms, 75 k-points, 1 k-point for the optics, 47 empty bands): 32 s on 4 vCPUs (Intel Xeon).", "Together these used 12 vCPU-minutes."]}}